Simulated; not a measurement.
{"formula": "Al2MoO6", "space_group": "P4_2/mnm", "property": "Bader charges", "method": {"name": "r²SCAN, with Bader's analysis of the density", "program": "our DFT code", "known_error": "In our tests on over 100 crystals, our DFT code's and VASP's mean charges of an element differed by 0.01 e in the median, and by about 0.3 e at most, in perchlorates, where our DFT code's match a calculation with all the electrons."}, "notes": ["Sites are numbered by element in the order of the structure's list, and are given only where an element's atoms differ by 0.05 e or more.", "A Bader charge is not an oxidation state: in a salt it's usually smaller, and in an alloy it also counts how the atoms share the space.", "Our own script averages the atoms' charges, and gives any maximum of the density on a bond between two like atoms of a non-metal or metalloid to those atoms.", "The remaining notes are on the crystal's structure and ground state.", "The gap in r²SCAN is typically 20 to 30% too narrow, by our tests."], "values": {"mean_charges_e": {"Al": 2.6, "Mo": 2.96, "O": -1.36}, "charges_of_unlike_sites_e": {"O1": -1.4, "O2": -1.34}, "mean_basin_volumes_Å3": {"Al": 3.2, "Mo": 8.2, "O": 11.9}}, "structure": {"cell": {"a": 4.487, "c": 8.572}, "sites": [["Al", "4e", 0, 0, 0.336], ["Mo", "2a", 0, 0, 0], ["O", "4f", 0.305, 0.305, 0], ["O", "8j", 0.3019, 0.3019, 0.3338]], "relaxed_in": "r²SCAN", "starting_structure": "a calculated one from the Alexandria database"}, "ground_state": {"method": "r²SCAN", "program": "our DFT code", "energy_above_hull_meV_per_atom": 60, "magnetic_order": "none"}, "run_times": {"this_property": ["Our DFT code, r²SCAN single point with Bader charges (18 atoms, 216 k-points): 14 s on 4 vCPUs (AMD EPYC)."]}}